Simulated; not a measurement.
{"series": "BH3* + F* → BH2* + HF* on Ru(0001)", "what_changes": "the layer that covers the face", "about": "These values are gathered from the members' own records, and the series may have further members that aren't given here. A pair of members is compared in the methods that have both. The methods disagree on it if two put it in opposite orders, each by more than any stated margin, and it's otherwise too close to tell if one is within that margin. Signs are counted likewise. A percentage is null where the mean size is within the margin. Agreement between methods doesn't show that they're right.", "quantities": [{"quantity": "the top above the reactants, in eV", "methods_and_checks": ["Plane-wave PAW DFT. rev-vdW-DF2 made the structures and vibrations, from starts that learned potentials proposed, and r²SCAN+rVV10, optB88-vdW and RPBE are single points on those structures. optB88-vdW is close kin to rev-vdW-DF2, so their agreement shows little. RPBE has no dispersion, so it binds large fragments too weakly, to the slab and to each other. A star marks what is adsorbed. Energies are electronic, with no zero-point energy unless they say so. PET-MAD ran with D3 dispersion. A covered cell keeps its whole layer, and no barrier to getting through that is counted. Against 15 barriers of small molecules on Ru, Rh, Ir and NiAl, derived from measurements (three are those of functionals that match molecular beams, one of them RPBE), the mean absolute error was 0.41 eV (46% of the mean size) in rev-vdW-DF2, 0.50 (55%) in r²SCAN+rVV10, 0.35 (39%) in optB88-vdW and 0.16 (18%) in RPBE. On average rev-vdW-DF2 put the 7 from the gas 0.56 eV (77%) too low, the 5 splittings on the surface 0.29 eV (31%) too low and the 3 recombinations 0.28 eV (22%) too high. In rev-vdW-DF2, 29 differences between them of over 0.2 eV (0.87 on average) were 58% off, and 86% had the right sign. So rev-vdW-DF2 missed our pass mark (0.2 eV and 25%, with differences under 50% off and 85% right in sign). RPBE met it. Trends between faces are barely tested. No measured case had a halogen, a precursor or a large ligand, or was on Mo or a silicide. That check is of clean faces. Among spectators only two values were checked, water's binding among O on Ru and CO's barrier to burning among O on Rh (with 0.44 of a layer, against the measured 0.5), and the mean absolute error was 0.18 eV (20% of the mean size) in rev-vdW-DF2, 0.33 (37%) in r²SCAN+rVV10, 0.18 (21%) in optB88-vdW and 0.27 (30%) in RPBE. These are too few for a pass."], "members": [{"member": "none", "rev-vdW-DF2": 1.08, "r²SCAN+rVV10": 1.21, "optB88-vdW": 1.13, "RPBE": 1.05}, {"member": "F*, 12 in the cell, or 11.8 a nm²", "note": "On the lowest proposed path DFT couldn't converge this step's saddle, so the barrier is only an estimate, which may be too high or too low. Its own record lists doubts.", "r²SCAN+rVV10": 1.11, "optB88-vdW": 1.51, "RPBE": 1.85}]}]}